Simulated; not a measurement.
{"film": "amorphous In–Hf–Zn oxide (In:Hf:Zn = 3:1:2)", "atoms_in_a_cell": {"In": 30, "Hf": 10, "Zn": 20, "O": 85}, "method": "Plane-wave PAW calculations in our DFT code, on periodic amorphous cells of 52 to 72 metal atoms, which a learned potential quenched and r²SCAN relaxed. The other methods are single points there, and the nuclei are at rest. DD-PBE0 has 1/ε∞ of exact exchange, and HISS is a double range-separated hybrid. DD-RSH-CAM has Thomas and Fermi's range here, counting any filled outer d shells, which isn't fitted to ε(q) as the published method's is. In the gaps that share is 0.251 and that range 1.27 Å⁻¹, while for ε∞ DD-PBE0's share is 1.11 over r²SCAN's ε∞ of the cell. The structures are from the one k-point (¼, ¼, ¼), and the levels and masses from a 2×2×2 mesh that includes Γ. Permittivities are by perturbation theory, with the field on a shifted 2×2×2 mesh in r²SCAN, and at that one k-point in DD-PBE0, which lowered a hybrid's ε∞ by 1% in a cell of InGaZnO₄. The middle of the smooth cutoff is at 540 eV, or 510 in the hybrids and 570 in TASK, and the ageing's trials were at 330.", "film's_making": "The film is modelled by 6 cubic and periodic cells of 145 atoms, with no surface and no hydrogen of their own. They're fully oxidised (In at +3, Hf at +4, Zn at +2), so no cation dopes them, and they have no carriers. A learned potential cooled each from a melt, at 30 K/ps from 1,900 to 700 K, at no pressure. Its cations began mixed at random, and cells so small can't show whether they would separate. 1 more of this film's cells was dropped for beginning to crystallise. r²SCAN relaxed the cells to zero pressure, though a cube keeps a shear stress, mostly of 1 to 2 GPa, and aged them: it put a vacancy (neutral, and +2) or a proton at each O, or a hydride beside each metal atom, relaxed, undid that and relaxed again, and kept forms that were over 0.04 eV lower with no O–O or metal–metal bond. A wider search can still find lower ones. A sputtered or ALD film isn't made so, and its structure may differ.", "definitions": "The gap is from the highest filled level to the lowest empty one. The former is a localised tail state, so it isn't a Tauc gap. An edge's zero is the electrostatic potential within 0.5 Å of the O nuclei, less the free atom's, as a mean. It depends on the PAW datasets, so only changes between films in one method mean anything. Those aren't band offsets, since the zero moves with O's neighbours, as a core level does. The mass is the mean of three at the conduction band's minimum, with no carriers. The ions' part is harmonic and at fixed strain, and one soft mode can raise it greatly, so a film's is its cells' median. A metal atom is bonded to each O within 2.65 Å for In, 2.75 Å for Hf and 2.5 Å for Zn. The number of atoms that a state is spread over is the inverse of the sum of their shares' squares. Bragg strength is the mean of the three largest |⟨exp(ik·r)⟩|², and crystal-like atoms are counted by Steinhardt's q₆, each for the more ordered of the cations and the anions. A cell that passed 0.35 or 25% was dropped.", "known_errors": "The following tests are of the same methods in amorphous In–Ga–Zn oxides, and not in this film. In one cell of InGaZnO₄, Γ alone gave gaps within 0.05 eV (1.1%) of this mesh's in r²SCAN, TASK, HSE06, PBE0, DD-RSH-CAM and G₀W₀, and finer meshes raised r²SCAN's ε∞ by 0.4%. G₀W₀'s gap there, at Γ, was 21% wider from HSE06 than from r²SCAN. Before any ageing, eight cells of InGaZnO₄ that were three times as large had mean gaps at Γ 11 ± 4% narrower in r²SCAN and 7 ± 2% in HSE06 than eight of 168 atoms (with standard errors). So the gap isn't converged in size, probably since a larger cell holds a deeper tail state. In r²SCAN those cells were 1.3 ± 0.8% denser, and their mean bonds 0.1 to 0.2% longer. For ten cells drawn at random across the films, r²SCAN in VASP (at 600 eV, with its own PAW datasets) gave gaps at Γ 1.2 to 2.7% narrower than our DFT code's, and pressures of 0.8 to 1.1 GPa, which our DFT code's stiffnesses turn into 0.8 to 1.2% more volume. With harder datasets, at 750 eV and Γ alone, one of them had −0.6 GPa.", "lab_check": "Measured amorphous oxides with Sn, Si or Mg were compared with the nearest of our films, or with a mean of two. Films with W, Al, Hf or any other added cation weren't checked, nor were any masses, edges or permittivities. Four densities, of In–Si and In–Sn oxides, were 7.2% off in r²SCAN (root mean square), and their changes by 60% of the measured ones, which misses our bars of 5 and 50%. In–Si's three were 5 to 9% too high and In–Sn's 4% too low, but they were measured in different ways. With no bar set, ours were 16 and 21% denser than an ALD Sn–Zn oxide and SnO₂ from solution. The peaks of nine In–O, Sn–O and Zn–O bond lengths were 0.8% off (root mean square), within our bar of 2%. Against six measured gaps of oxides with Sn or Mg, HSE06's were 17 to 45% too narrow (31% on average), which misses our bar of 15%, r²SCAN's 63% and TASK's 36%, while DD-RSH-CAM's were on average 18% too wide. HISS's and DD-PBE0's were 12 and 15% off, either way (root mean squares). No method gave the changes from film to film better than guessing none, though the papers' ways of reading a gap differ by about as much as their films do. A measured gap is an extrapolated onset, which leaves out the tail states that set these.", "cell": 1, "structure_in_r²SCAN": {"cube's_side_Å": 12.2033, "positions_Å": ["In 1.817 9.059 11.340", "In 11.996 9.335 8.646", "In 11.539 5.655 7.307", "In 12.074 2.947 1.330", "In 5.106 10.211 7.449", "In 0.356 3.240 10.428", "In 2.499 7.676 7.878", "In 5.108 9.117 1.513", "In 6.472 6.190 12.075", "In 12.033 6.571 10.360", "In 3.779 11.594 12.017", "In 5.209 8.874 10.320", "In 3.046 4.470 7.968", "In 6.571 0.388 1.457", "In 4.080 1.131 6.490", "In 10.819 4.413 4.167", "In 11.662 9.151 1.775", "In 10.448 7.718 4.247", "In 9.263 4.956 9.781", "In 2.052 0.301 3.180", "In 1.612 10.433 5.679", "In 0.882 2.567 6.873", "In 0.574 0.248 12.023", "In 7.223 8.691 5.322", "In 8.361 5.312 6.710", "In 5.648 0.480 9.856", "In 8.305 8.449 1.589", "In 7.658 11.860 6.417", "In 10.106 5.500 0.628", "In 8.712 11.203 3.220", "Hf 10.497 10.294 11.023", "Hf 11.377 1.162 4.446", "Hf 3.368 5.564 11.051", "Hf 5.040 4.528 5.532", "Hf 7.632 2.508 4.455", "Hf 7.305 5.757 3.248", "Hf 4.917 11.019 4.290", "Hf 1.042 6.169 1.308", "Hf 9.141 1.670 11.058", "Hf 3.983 5.911 2.687", "Zn 7.588 10.532 11.721", "Zn 2.598 11.115 8.984", "Zn 8.271 10.675 8.897", "Zn 10.406 10.445 5.998", "Zn 6.275 4.554 9.400", "Zn 8.686 2.989 1.521", "Zn 5.610 2.702 11.810", "Zn 8.837 8.214 7.646", "Zn 10.844 0.315 8.342", "Zn 4.011 7.713 5.071", "Zn 3.102 2.042 0.791", "Zn 5.409 6.713 7.541", "Zn 1.806 3.664 3.799", "Zn 9.823 2.464 6.982", "Zn 7.693 2.034 8.449", "Zn 4.490 2.280 3.316", "Zn 2.900 1.951 9.675", "Zn 1.093 7.224 4.744", "Zn 8.613 7.906 10.460", "Zn 2.231 8.858 2.901", "O 11.383 1.338 6.660", "O 5.463 6.072 4.254", "O 0.259 3.015 4.808", "O 7.761 10.710 1.492", "O 5.164 2.017 1.422", "O 11.973 8.754 10.799", "O 9.765 9.151 9.182", "O 7.003 2.086 10.480", "O 3.008 2.914 6.441", "O 4.113 8.008 2.911", "O 0.590 4.558 2.544", "O 7.184 10.678 4.549", "O 9.820 9.244 2.826", "O 9.477 11.432 7.383", "O 3.988 1.408 11.239", "O 1.986 11.329 10.851", "O 9.728 2.452 4.291", "O 1.101 4.596 7.242", "O 10.042 6.535 10.993", "O 3.153 6.192 9.111", "O 11.411 4.683 9.389", "O 9.666 1.868 9.024", "O 9.409 8.716 5.768", "O 9.022 11.725 10.824", "O 12.107 10.023 6.734", "O 9.297 9.029 12.033", "O 8.311 1.357 0.694", "O 12.180 4.820 12.134", "O 7.210 9.402 10.132", "O 7.436 6.187 10.220", "O 7.292 7.865 3.382", "O 2.017 6.660 3.106", "O 1.402 8.557 1.173", "O 11.723 6.254 5.187", "O 7.155 4.517 5.230", "O 1.075 1.887 8.925", "O 8.023 1.794 6.375", "O 2.227 8.335 5.895", "O 3.872 9.491 12.003", "O 5.119 11.050 2.294", "O 2.863 10.409 3.905", "O 11.368 6.991 1.624", "O 7.222 9.792 7.248", "O 3.892 0.561 4.351", "O 4.591 10.821 9.460", "O 8.250 6.260 1.308", "O 4.393 1.528 8.515", "O 10.300 3.906 2.010", "O 4.635 8.316 8.280", "O 2.619 2.277 2.656", "O 3.019 5.370 0.937", "O 4.697 7.041 11.159", "O 9.620 6.412 8.016", "O 1.652 6.777 11.421", "O 6.569 8.347 0.381", "O 10.181 4.253 6.352", "O 12.065 1.208 2.541", "O 5.915 11.705 11.803", "O 3.630 4.372 3.965", "O 2.276 12.087 1.177", "O 1.360 2.276 12.133", "O 2.541 3.899 10.081", "O 3.818 6.184 6.309", "O 7.522 3.747 2.816", "O 0.900 0.073 4.878", "O 10.171 11.736 4.516", "O 11.546 10.841 0.473", "O 1.965 9.251 9.157", "O 5.526 2.598 4.962", "O 7.157 7.058 6.750", "O 5.252 4.621 7.676", "O 9.166 3.739 11.552", "O 9.259 5.949 4.036", "O 5.258 4.463 11.090", "O 11.153 1.695 11.603", "O 11.606 11.280 9.598", "O 7.382 0.839 3.390", "O 5.543 11.889 6.145", "O 5.053 9.270 5.417", "O 0.319 7.247 8.343", "O 3.015 11.316 7.080", "O 0.192 8.843 3.806", "O 7.905 4.037 8.408", "O 7.144 0.119 8.490", "O 5.735 5.691 1.743"], "greatest_shear_stress_from_being_held_cubic_GPa": 0.8}, "network_in_r²SCAN": {"percent_of_atoms_by_their_number_of_bonds": {"In": {"4": 3, "5": 30, "6": 63, "7": 3}, "Hf": {"6": 70, "7": 30}, "Zn": {"4": 55, "5": 40, "6": 5}, "O": {"3": 26, "4": 68, "5": 6}}, "bonds'_quartiles_Å": {"In–O": [2.12, 2.172, 2.235], "Hf–O": [2.066, 2.113, 2.172], "Zn–O": [1.963, 2.018, 2.09]}, "percent_of_linked_polyhedra_that_share": {"a corner": 69, "an edge": 30, "a face": 1}, "radius_of_a_cell's_widest_void_to_the_nuclei_Å": 2.3, "Bragg_strength": 0.16, "percent_of_crystal-like_atoms": 2, "mean_Bader_charges_e": {"In": 1.94, "Hf": 2.7, "Zn": 1.31, "O": -1.31}}, "edge_states_in_HSE06": {"highest_filled": {"atoms_that_it_is_spread_over": 12, "percent_on": {"In": 2, "Hf": 0, "Zn": 16, "O": 82}}, "lowest_empty": {"atoms_that_it_is_spread_over": 124, "percent_on": {"In": 31, "Hf": 3, "Zn": 13, "O": 53}}}, "warnings_on_these_values": ["permittivities: soft_polar_mode", "DD-PBE0's ε∞: coarse_field_mesh"], "values": {"gap, in eV": {"r²SCAN": 1.52, "TASK": 2.39, "HSE06": 2.61, "HISS": 3.49, "DD-PBE0": 3.32, "DD-RSH-CAM": 4.18}, "valence edge against a reference at the O atoms, in eV": {"r²SCAN": -10.2, "TASK": -10.69, "HSE06": -11.03, "HISS": -12.03, "DD-PBE0": -11.44, "DD-RSH-CAM": -12.33}, "conduction edge against a reference at the O atoms, in eV": {"r²SCAN": -8.68, "TASK": -8.29, "HSE06": -8.42, "HISS": -8.54, "DD-PBE0": -8.12, "DD-RSH-CAM": -8.16}, "electron's effective mass, in m₀": {"r²SCAN": 0.269, "TASK": 0.319, "HSE06": 0.284}, "optical permittivity ε∞": {"r²SCAN": 4.43, "DD-PBE0": 4.02}, "ions' part of the static permittivity": {"r²SCAN": 14.3}, "density, in g/cm³": {"r²SCAN": 7.22}, "mean In–O bond, in Å": {"r²SCAN": 2.191}, "mean Hf–O bond, in Å": {"r²SCAN": 2.134}, "mean Zn–O bond, in Å": {"r²SCAN": 2.045}, "mean number of bonds of In": {"r²SCAN": 5.67}, "mean number of bonds of Hf": {"r²SCAN": 6.3}, "mean number of bonds of Zn": {"r²SCAN": 4.5}, "mean number of bonds of O": {"r²SCAN": 3.8}}, "ageing_in_r²SCAN": {"trials": 533, "distinct_lower_forms_found,_summed_over_their_rounds": 2, "lower_forms_taken": 2, "each_cell's_fall_in_energy_eV": [0.19], "like_trials_afterwards_at_random_sites": 24, "falls_of_over_0.04_eV_in_those": []}, "note_on_the_runs": "A run of the ageing, or of its test, holds up to about 50 relaxations, of which only the longest gives the steps and atoms below. A figure in a warning there is one run's.", "run_times": ["anneals by molecular dynamics, and relaxations with a learned potential, and not DFT, 3 runs (145 atoms): 122 to 850 s each on one shared H100.", "r²SCAN relaxation of the atoms and the volume, in our DFT code, 3 runs (145 atoms): 59 to 153 s each on 16 vCPUs (Intel Xeon).", "rough r²SCAN relaxations that age the cell, in our DFT code, 178 runs (144 to 146 atoms): 192 to 1,414 s each on 8 vCPUs (AMD EPYC, Intel Xeon).", "r²SCAN relaxations of the ageing's lower forms, in our DFT code, 2 runs (145 atoms): 80 to 100 s each on 16 vCPUs (Intel Xeon).", "permittivities by perturbation theory, in r²SCAN and then DD-PBE0, in our DFT code (145 atoms): 72 s on one H100.", "single points in r²SCAN, TASK, HSE06, HISS, DD-PBE0, DD-RSH-CAM, with the search for lower states, in our DFT code (145 atoms): 179 s on one H100.", "effective masses by perturbation theory, in r²SCAN, TASK and HSE06, in our DFT code (145 atoms): 33 s on one H100.", "r²SCAN relaxations that test the cell's ageing, in our DFT code (146 atoms): 2,048 s on 16 vCPUs (Intel Xeon)."]}